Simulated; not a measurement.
{"formula": "V2CrMn3", "space_group": "P4/mmm", "property": "plasma frequency and Fermi velocity", "method": {"name": "r²SCAN", "program": "The DFT code and BoltzTraP2 26.3.1", "known_error": "In our tests on 28 metals, its plasma frequencies missed the measured ones by 13% in the median and were mostly too high, most of all in the magnets Fe and FeSn, at 1.7 and 2.6 times the measured."}, "notes": ["BoltzTraP2 interpolated the bands from 576 irreducible k-points. The sums over the Fermi surface are at 300 K, without spin–orbit coupling. The plasma frequency is Drude's, unscreened. All electrons are taken to have one mean free path λ, which isn't calculated. Correlations that make electrons heavier are left out.", "These are the figures of the magnetic order that is given, and can change much with that order.", "The remaining notes are on the crystal's structure and ground state.", "r²SCAN can give a metal moments that are too large, or that the real one lacks, and can choose the wrong order.", "r²SCAN's large moments on V or Mn made several metals' volumes over 5% too large in our tests."], "values": {"plasma_frequency_eV": 4.58, "rms_fermi_velocity_1e5_m_per_s": 5.85, "resistivity_times_mean_free_path_1e-16_ohm_m2": 14.5, "lowest_plasma_frequency_eV": 4.56, "highest_plasma_frequency_eV": 4.62, "resistivity_times_mean_free_path_along_best_axis_1e-16_ohm_m2": 14.0, "resistivity_times_mean_free_path_along_worst_axis_1e-16_ohm_m2": 15.5, "spin_polarisation_of_current_percent": 95}, "structure": {"cell": {"a": 3.012, "c": 9.044}, "sites": [["V", "2g", 0, 0, 0.3331], ["Cr", "1a", 0, 0, 0], ["Mn", "1d", 0.5, 0.5, 0.5], ["Mn", "2h", 0.5, 0.5, 0.1712]], "relaxed_in": "r²SCAN", "starting_structure": "a calculated one from the Alexandria database"}, "ground_state": {"method": "r²SCAN", "program": "dft", "energy_above_hull_meV_per_atom": 0, "magnetic_order": "ferrimagnetic"}, "notes_on_the_results": {"notes": ["The plasma frequency is 4.56 eV in the ab plane and 4.62 along c, with a root mean square of 4.58.", "The resistivity times λ is 14.0 × 10⁻¹⁶ Ω m² in the ab plane and 15.5 along c, with a harmonic mean of 14.5.", "The mean plasma frequency is 4.52 eV for the majority spin and 0.75 eV for the minority spin, which add in squares. In these sums the two spins have 0.28 and 0.04 states per eV and atom, with root-mean-square velocities of 6.15 and 2.76 × 10⁵ m/s. With one relaxation time, the current's spin polarisation is 95%, in favour of the majority spin."]}, "run_times": {"this_property": ["r²SCAN single point with band energies (6 atoms, 1,024 k-points, bands at 98 k-points, spin-polarised): 26 s on 4 vCPUs (AMD EPYC).", "r²SCAN single point with band energies, 4 runs (6 atoms, 1,024 k-points, spin-polarised): from 12 s (bands at 234 k-points) to 17 s (bands at 576 k-points) on 16 vCPUs (AMD EPYC), summing to 57 s.", "BoltzTraP2, band interpolation and Boltzmann transport, 3 runs (6 atoms, 13 bands): from 12 s (98 irreducible k-points) to 14 s (234 irreducible k-points) on 4 vCPUs (AMD EPYC), summing to 38 s.", "Together these used 19 vCPU-minutes."]}}